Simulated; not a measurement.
{"formula": "Zn2FeRh3O8", "space_group": "R-3m", "property": "lattice thermal conductivity", "of": {"temperature_K": 300}, "method": {"name": "the phonons' Boltzmann equation with three-phonon, four-phonon and isotope scattering but none by spins, and wave-like tunnelling between branches, on forces from r²SCAN+U", "program": "The DFT code, phono3py 4.13 and FourPhonon 1.3, with our own scripts for the force constants", "known_error": "In our test of r²SCAN near 300 K on 44 crystals that are bonded in three dimensions, it lay typically 13% above single crystals' measured values and 50% above polycrystals', and one in ten was off by a factor of 2. None of those was a metal or a magnet, or held hydrogen."}, "notes": ["The conductivity is a mean over directions, for the perfect lattice as it is at 0 K, whether or not that survives to this temperature.", "The force constants were fitted to the forces in 46 randomly displaced supercells, with Born charges found by perturbation theory with PBEsol+U, on the crystal as relaxed in that, with a U of 3.5 eV on Fe.", "The strongest bonds set the cubic forces' share, which says little of a loosely held atom.", "The carriers' medians are weighted by the heat that each mode carries, and that of the free path needn't be the product of the other two. These medians follow whichever modes still carry the heat, so more scattering can raise them.", "Branches are counted from the lowest at each wavevector.", "The phonons' mesh has 729 wavevectors, and a listed mode's share of the heat is that of all its equivalent wavevectors together. The modes nearest Γ also stand for the longer waves that the mesh misses, so their shares, and those of the lowest frequencies, depend on the mesh.", "Tunnelling between branches is in the conductivity, and is left out of the shares of the heat and of the medians.", "The grains' walls are taken to scatter every phonon. The values by axis within one grain include tunnelling.", "The crystal is taken as perfectly ordered, and any mixing of its elements on one kind of site, as in a solid solution, would usually lower the conductivity, and greatly if their masses differ widely.", "An element's sites are numbered in the order in which the structure lists them.", "The heat capacity and the diffusivity too are the vibrations' alone.", "Wavevectors q are in the reciprocal axes of the conventional cell.", "The remaining notes are on the crystal's structure and ground state.", "In our tests on oxides, the gap in r²SCAN with a U missed measured ones by 0.5 eV on average, and was about as often too wide as too narrow.", "r²SCAN+U can choose the wrong magnetic order, or give one to a crystal that really has none."], "values": {"conductivity_W_per_m_K": 32, "conductivity_by_axis_W_per_m_K": {"a": 34, "b": 34, "c": 26}, "isotopically_pure_conductivity_W_per_m_K": 32, "conductivity_in_100_nm_grains_W_per_m_K": 14, "conductivity_by_axis_within_one_100_nm_grain_W_per_m_K": {"a": 15, "b": 15, "c": 11}, "frequency_below_which_heat_is_carried_in_100_nm_grains_cm-1": {"50%": 100, "90%": 225}, "percent_of_heat_by_the_lowest_three_branches_in_100_nm_grains": 66, "lattice_thermal_diffusivity_mm2_per_s": 11, "isochoric_heat_capacity_MJ_per_m3_K": 2.85, "heat_carriers": {"median_free_path_nm": 160, "median_speed_km_per_s": 3.1, "median_lifetime_ps": 43, "percent_of_heat_capacity_that_carries_half_the_heat": 1.1}, "frequency_below_which_heat_is_carried_cm-1": {"50%": 66, "90%": 183}, "percent_of_heat_by_frequency_cm-1": {"0 to 25": 9, "25 to 50": 24, "50 to 75": 20, "75 to 100": 21, "100 to 125": 9, "125 to 150": 4, "150 to 175": 2, "175 to 200": 5, "200 to 225": 3, "over 225": 4}, "percent_of_heat_by_branch": {"1": 28, "2": 34, "3": 22, "4": 1, "5": 1, "6": 1, "7 to 42": 13}, "modes_that_carry_the_most_heat": [{"branch": 3, "at": "q = (1/9, 0, 0)", "equivalent_wavevectors": 6, "frequency_cm-1": 47, "speed_km_per_s": 6.6, "lifetime_ps": 110, "percent_of_heat": 5.8}, {"branch": 2, "at": "q = (1/9, 0, 0)", "equivalent_wavevectors": 6, "frequency_cm-1": 22, "speed_km_per_s": 3.2, "lifetime_ps": 380, "percent_of_heat": 4.6}, {"branch": 1, "at": "q = (1/9, 0, 0)", "equivalent_wavevectors": 6, "frequency_cm-1": 20, "speed_km_per_s": 2.9, "lifetime_ps": 270, "percent_of_heat": 2.7}, {"branch": 1, "at": "q = (0, 1/9, 1/3)", "equivalent_wavevectors": 6, "frequency_cm-1": 33, "speed_km_per_s": 3.2, "lifetime_ps": 190, "percent_of_heat": 2.1}, {"branch": 2, "at": "q = (1/9, 0, 1/3)", "equivalent_wavevectors": 6, "frequency_cm-1": 33, "speed_km_per_s": 3.1, "lifetime_ps": 190, "percent_of_heat": 2.1}, {"branch": 3, "at": "q = (1/9, 0, 1/3)", "equivalent_wavevectors": 6, "frequency_cm-1": 65, "speed_km_per_s": 6.0, "lifetime_ps": 48, "percent_of_heat": 2.0}, {"branch": 3, "at": "q = (0, 1/9, 1/3)", "equivalent_wavevectors": 6, "frequency_cm-1": 64, "speed_km_per_s": 6.0, "lifetime_ps": 46, "percent_of_heat": 1.9}, {"branch": 2, "at": "q = (0, 1/9, 1/3)", "equivalent_wavevectors": 6, "frequency_cm-1": 33, "speed_km_per_s": 3.1, "lifetime_ps": 170, "percent_of_heat": 1.9}], "heat_capacity_weighted_anharmonic_linewidth_percent_of_frequency": 0.73, "cubic_forces_at_classical_thermal_displacements_percent_of_harmonic": 15, "four_phonon_percent_of_heat_carrying_phonons_scattering": 5, "tunnelling_percent_of_conductivity": 1}, "structure": {"cell": {"a": 6.07, "c": 14.383}, "sites": [["Zn", "6c", 0, 0, 0.3792], ["Fe", "3a", 0, 0, 0], ["Rh", "9d", 0.5, 0, 0.5], ["O", "6c", 0, 0, 0.24], ["O", "18h", 0.1539, 0.8461, 0.0856]], "relaxed_in": "r²SCAN+U (U = 2.5 eV on Fe)", "starting_structure": "a guess, made by putting other elements into another crystal's structure, and relaxing or resizing it with learned potentials"}, "ground_state": {"method": "r²SCAN+U", "program": "dft", "energy_above_hull_meV_per_atom": 0, "magnetic_order": "antiferromagnetic"}, "notes_on_the_results": {"notes": ["The forces are those of the antiferromagnetic state that was calculated, at 0 K. Its spins then have less symmetry than the crystal, so the fit averages the force constants over their domains, and misses the harmonic forces by 0.6%. Heat that the spins carry is left out, and so is their scattering of phonons. That scattering would lower the lattice's part, above all where the spins are disordered. In our test at 300 K, MnF₂, MnO and MnTe, and NiO and Fe₂O₃ with a U, came out at 0.7 to 1.4 times their measured conductivities, but Cr₂O₃ at 3.4 times.", "The conductivity would be 5% higher without four-phonon scattering, and unchanged in the relaxation-time approximation.", "Our own correction for the longest sound waves, which phono3py's mesh samples poorly, gives 12% of the conductivity.", "By the fitted force constants, the lowest optical mode at Γ is 149 cm⁻¹, moving the atoms mostly along c, with 50% of its kinetic energy on Zn and 38% on Fe; and the lowest mode of the waves that double the cell, at q = (0, 0, 3/2), is 86 cm⁻¹, moving the atoms mostly perpendicular to c, with 64% of its kinetic energy on Rh, 20% on O (14% on O2) and 16% on Zn. A mode can be low because its atoms are heavy, so these shares needn't show which atom is held most loosely.", "A separate calculation of its harmonic spectrum, by frozen waves, found no imaginary mode at its own wavevectors."]}, "run_times": {"this_property": ["Drawing of randomly displaced supercells: 2 s on 4 vCPUs (AMD EPYC).", "r²SCAN+U single point, 50 runs (spin-polarised): from 19 s (84 atoms, 2×2×2 k-mesh) to 2.5 min (140 atoms, 12 k-points) on 16 vCPUs (AMD EPYC), summing to 48 min.", "PBEsol+U single point (28 atoms, 36 k-points, spin-polarised): 24 s on 4 vCPUs (AMD EPYC).", "PBEsol+U single point, 2 runs (28 atoms, spin-polarised): 22 s (126 k-points) and 30 s (192 k-points) on 16 vCPUs (AMD EPYC).", "PBEsol+U relaxation (28 atoms, 75 k-points, spin-polarised, 6 steps): 24 s on 16 vCPUs (AMD EPYC).", "PBEsol+U single point with band energies, 3 runs (28 atoms, 126 k-points, spin-polarised): from 29 s (bands at 27 k-points) to 47 s (bands at 150 k-points) on 16 vCPUs (AMD EPYC), summing to 1.8 min.", "PBEsol+U DFPT permittivity and Born charges with their ground state (28 atoms, 72 k-points, further k-points of its own for the field's response, spin-polarised): 2.7 min on 16 vCPUs (AMD EPYC).", "phono3py and FourPhonon, phonon Boltzmann transport with three-phonon scattering and randomly sampled four-phonon processes, after a fit of force constants to given forces (14 atoms, 729 three-phonon q-points): 5.0 min on 16 vCPUs (AMD EPYC).", "Together these used 16 vCPU-hours."]}}